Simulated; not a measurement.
{"formula": "YRhSn", "space_group": "P-62m", "property": "surface energy and work function", "of": {"face": "(0 0 0 1)", "terminations": ["Rh2Sn3, with Y3Rh at 1.91 Å beneath it as cut", "Y3Rh, with Rh2Sn3 at 1.91 Å beneath it as cut"]}, "method": {"name": "r²SCAN on a slab", "program": "dft", "known_error": "In our r²SCAN tests, work functions were 0.2 eV too low on average and up to 0.7 (37 faces of 16 crystals), and five elements' mean surface energies within 21% of measurement; compounds' are untested."}, "notes": ["The surface stress is rough: in our test on one face of a metal, it went from 0.8 to 1.9 N/m with the mesh and the thickness.", "The cut breaks 18.2 Y–Sn (3.15 to 3.30 Å), 12.1 Y–Rh (2.98 Å) and 6.1 Rh–Sn (2.75 Å) bonds per nm², for the two new faces together.", "The slab's two sides differ, so its energy and stress are their means, and any pair of numbers is in the order of the terminations.", "The slab is bare and stoichiometric. A learned potential (PET-OMat) chose its cut and starting positions, from which r²SCAN relaxed it, with its middle held. A reconstruction may have been missed, and no other thickness was tried.", "The values leave out spin–orbit coupling."], "structure": {"cell": {"a": 7.556, "c": 3.812}, "sites": [["Y", "3f", 0.4056, 0, 0], ["Rh", "1a", 0, 0, 0], ["Rh", "2d", "1/3", "2/3", 0.5], ["Sn", "3g", 0.7383, 0, 0.5]], "relaxed_in": "r²SCAN", "starting_structure": "a calculated one from the Materials Project", "slab": {"atoms": 27, "thickness_A": 11.4, "surface_cell": {"a": 7.56, "b": 7.56, "gamma": 120.0}}}, "values": {"mean_surface_energy_J_per_m2": 1.53, "work_function_eV": [4.52, 3.06], "mean_tensile_surface_stress_averaged_over_directions_N_per_m": 1.1, "outer_atoms_move_out_from_slab_middle_A": [{"Rh": -0.17, "Sn": 0.02}, {"Y": -0.11, "Rh": -0.17}]}, "ground_state": {"method": "r²SCAN", "program": "dft", "energy_above_hull_meV_per_atom": 0, "magnetic_order": "none"}, "run_times": {"this_property": ["The learned potential PET-OMat, first guess at the structure, which DFT may not use (9 atoms): 7 s on 4 vCPUs (Intel Xeon).", "The learned potential PET-OMat, screening and relaxations of candidate slabs, 3 runs (at most 112 atoms): from 32 s (1 face) to 3.7 min (11 faces) on 16 vCPUs (AMD EPYC), summing to 5.1 min.", "r²SCAN relaxation in a fixed cell, 4 runs (cell with vacuum): from 21 s (27 atoms, 25 k-points, 5 steps) to 2.9 min (36 atoms, 25 k-points, 7 steps) on 16 vCPUs, summing to 5.7 min.", "r²SCAN single point, 5 runs: from 34 s (27 atoms, 64 k-points, cell with vacuum) to 2.5 min (36 atoms, 60 k-points, cell with vacuum) on 16 vCPUs (Intel Xeon), summing to 6.6 min.", "r²SCAN single point, 3 runs (9 atoms): from 37 s (1,088 k-points) to 3.1 min (1,225 k-points) on 4 vCPUs (Intel Xeon), summing to 6.6 min.", "Together these used 5.1 vCPU-hours.", "These runs were for 4 cuts of its faces together."]}}